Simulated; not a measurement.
{"material": "amorphous SiO₂/largely crystalline HfO₂ with an oxide layer of 50% Gd and 50% La, at 10.9×10¹⁴ cations/cm²", "family": "thinner and thicker dipole layers between amorphous silica and largely crystalline hafnia", "design": {"dopant": "Gd", "codopant": "La", "share": 50, "cations": 12}, "added_cations_1e14_per_cm2": {"Gd": 5.44, "La": 5.44}, "method": "Learned potentials made this structure. NEP89 quenched the two films, and PET-MAD relaxed them, and then, with every mass set to 25 u, melted the middle of the stack at 5000 K, held it at 3200 K for 4.5 ps, cooled it to 1400 K in 9 ps and then to 100 K, and relaxed it. r²SCAN in VASP at 420 eV (PAW, Γ point, dipole correction) then relaxed it for up to 12 steps, towards 0.12 eV/Å. Atoms tagged 0 stayed where the potentials put them, and those tagged 2 moved as one body. A threshold shift is the vacuum step of a blank, which is the same stack with a layer of HfO₂, less this stack's. The learned potential is poor for open 4f shells, so it melted Y in place of Gd, and only the DFT relaxation tells the two apart. There Gd is trivalent, with its 4f electrons held in the core, so their levels are left out of the gap. Our DFT code has no PAW file of Eu, Gd or Yb with 4f in the core, so VASP calculated these cells. The undoped ones are our DFT code's. The blank's layer has as many cations as this one. What HSE06 adds to the blank is taken from a blank with eight. No cell was tested for whether bonds still join the silica to the hafnia.", "check_against_measurements": "At this dose the method failed its check. With La, Al and Y, mean shifts from the blank were 0.37 V off, where predicting no shift gives 0.29, though the three came out in the measured order. From the stack with no layer, which wasn't the check's zero, they were 0.20 V off. The measured values were interpolated or scaled from other doses, and the other elements and quantities are unchecked at this one. Measured with Gd alone, in other stacks: about −0.35 V from a cap of unknown dose, though +0.11 V without the gate's silicon overlayer (Caraveo-Frescas et al., Applied Physics Letters, 2012). Measured with La alone, in other stacks: −55 mV for each 10¹⁴/cm² (Suarez-Segovia et al., IEEE Electron Device Letters), and −0.35 V from a cap of unknown dose (Sato et al., VLSI Symposium 2008).", "limits": "There is no silicon channel, gate metal or fixed charge, and the layer was put at the interface by hand. The potentials have no explicit long-range electrostatics. PET-MAD's energies favour large dipoles more than r²SCAN's do, so it probably exaggerates differences between layers. The slab's free faces can set its gap. The melt's height is fixed by an assumed volume for each oxide, which the added thickness mostly repeats.", "note": "This is one small glass. Its step scatters from glass to glass by 0.6 to 1.2 V, depending on the layer, so only the mean of many is a prediction. A state's shares are of its weight inside VASP's PAW spheres, and another division would give other shares.", "zero_of_the_shifts": "The blank only adds HfO₂ to HfO₂, which should shift nothing, yet its vacuum step lies 0.41 ± 0.05 V from that of the stack with no layer, for an unknown cause. So the zero of these shifts is unsure by about that much, and those from the blank were mostly more negative than the measured ones.", "threshold_shift_of_all_cells_V": {"mean": -0.717, "standard_error": 0.077, "cells": 127, "mean_from_the_stack_with_no_layer": -0.307}, "r2SCAN": {"vacuum_step_hafnia_less_silica_eV": -3.376, "slab_gap_eV": 2.537, "highest_filled_state_shares": {"O": 0.95, "Si": 0.0, "Hf": 0.0, "La": 0.04, "Gd": 0.0}, "lowest_empty_state_shares": {"O": 0.14, "Si": 0.0, "Hf": 0.86, "La": 0.0, "Gd": 0.0}, "threshold_shift_V": 1.967, "largest_force_left_eV_per_angstrom": 0.507, "dopants": {"Gd": {"effective_coordination_number": 4.82, "oxygen_bond_angstrom": 2.272, "share_of_its_oxygens_on_Si": 0.5, "share_of_its_oxygens_on_Hf": 0.31}, "La": {"effective_coordination_number": 5.22, "oxygen_bond_angstrom": 2.441, "share_of_its_oxygens_on_Si": 0.57, "share_of_its_oxygens_on_Hf": 0.32}}, "Si_O_Si_bridges": 39, "oxygens_on_one_Si": 18, "O_O_bonds": 0}, "structure_from_the_learned_potentials": {"cell_angstrom": [10.5, 10.5, 31.0], "elements": "O O Si O O O O O O O Si O O O Si Si O O Si Si O O Si Si O O Si O Si Si O Si Si Si Si Si O Si Si O Si O Si O O O O O Si O O O O O O Si O O O O O O O Si O O Si O O O O O Hf O O Hf O O O O O Hf Hf Hf O Hf O O O O Hf O O O Hf O O Hf Hf O O O O O O O Hf O O O Hf Hf Hf O O O O O O O O Hf O O O Hf Hf Hf O Hf O Hf O O Hf O O O O Hf Hf Hf O O La O La O O O O O O O O La La O Gd O O Gd La O Gd Gd O O O Gd O O La Gd", "tags": "010111010010110100001001011111000111000000000101000011110111110111111000211212212211112222212211112211211212211121122121221121121222211211221221111111111111111111111111111111", "positions_angstrom": [[8.918, 8.432, 8.475], [0.508, 0.548, 11.423], [9.775, 1.052, 7.241], [7.916, 10.053, 10.241], [10.102, 8.467, 10.846], [5.844, 0.783, 11.28], [4.837, 8.443, 8.073], [1.156, 9.121, 13.206], [6.283, 1.078, 8.689], [0.777, 1.049, 6.654], [7.048, 7.56, 12.104], [5.702, 6.305, 5.645], [10.376, 2.876, 10.594], [4.732, 6.802, 10.038], [7.134, 6.383, 6.517], [2.302, 2.54, 14.191], [3.78, 4.45, 5.39], [2.109, 9.531, 5.529], [1.842, 8.138, 6.37], [5.511, 2.351, 8.043], [8.132, 8.121, 13.184], [2.535, 3.349, 7.343], [4.111, 5.93, 6.04], [8.874, 3.418, 10.476], [6.579, 3.515, 7.82], [9.567, 0.195, 13.852], [0.462, 1.466, 10.078], [3.946, 5.287, 12.096], [0.475, 0.111, 13.013], [8.729, 8.63, 10.046], [4.159, 5.885, 7.664], [8.142, 3.76, 7.542], [2.794, 3.078, 8.912], [9.075, 6.135, 15.492], [2.464, 4.658, 11.72], [9.049, 4.212, 13.218], [8.94, 2.442, 6.942], [2.239, 0.499, 6.227], [9.228, 8.556, 6.884], [8.087, 7.658, 6.115], [5.133, 6.892, 8.508], [8.111, 5.044, 6.517], [3.501, 2.99, 6.079], [4.367, 2.756, 9.112], [4.866, 2.257, 6.569], [7.809, 2.205, 10.609], [2.849, 6.98, 5.722], [5.261, 4.632, 14.407], [3.508, 9.333, 8.402], [3.264, 0.193, 7.508], [6.653, 6.576, 8.059], [2.259, 8.384, 7.939], [7.758, 7.453, 10.662], [1.478, 5.95, 11.927], [2.367, 3.438, 12.821], [5.438, 10.185, 12.377], [0.204, 7.961, 6.427], [2.486, 4.183, 10.132], [9.231, 5.743, 13.856], [6.355, 6.182, 12.569], [5.85, 8.666, 11.977], [10.002, 7.461, 15.73], [8.663, 4.085, 9.053], [7.006, 0.873, 10.148], [3.384, 9.582, 9.953], [8.748, 4.522, 11.648], [4.949, 5.746, 13.286], [1.879, 1.802, 9.383], [7.837, 3.382, 13.873], [9.102, 10.183, 6.632], [2.8, 1.732, 5.296], [9.939, 0.973, 8.861], [10.319, 7.932, 25.277], [3.277, 2.692, 19.855], [4.937, 2.628, 21.789], [6.819, 2.684, 25.279], [8.82, 2.77, 17.993], [1.572, 3.978, 25.651], [3.319, 1.209, 23.89], [5.057, 10.406, 22.062], [10.317, 9.184, 23.693], [3.319, 2.683, 25.277], [1.467, 1.383, 20.109], [8.586, 6.024, 20.172], [3.389, 5.498, 20.169], [6.63, 3.73, 21.57], [8.569, 1.539, 25.704], [3.319, 6.46, 23.892], [6.82, 6.459, 23.891], [8.568, 9.228, 25.651], [8.569, 5.347, 24.179], [6.713, 4.889, 19.874], [10.32, 6.462, 23.888], [1.568, 1.537, 25.702], [0.003, 9.093, 21.433], [8.537, 4.732, 21.924], [1.713, 2.591, 21.775], [10.486, 3.658, 21.684], [3.319, 7.933, 25.278], [5.069, 1.537, 25.703], [1.555, 5.114, 22.022], [6.868, 2.286, 20.149], [10.318, 1.21, 23.891], [4.937, 1.62, 18.193], [10.025, 7.407, 20.431], [5.07, 6.787, 25.703], [5.249, 6.346, 20.069], [6.818, 9.183, 23.695], [10.318, 3.934, 23.697], [5.296, 8.866, 16.143], [6.638, 9.16, 21.443], [10.218, 4.238, 17.985], [6.82, 7.932, 25.278], [4.72, 8.073, 20.979], [5.08, 7.044, 18.273], [5.065, 3.978, 25.652], [8.566, 3.979, 25.653], [0.263, 10.115, 19.692], [6.819, 1.21, 23.892], [1.803, 3.107, 15.636], [8.571, 6.787, 25.704], [5.069, 0.097, 24.178], [1.798, 7.896, 21.404], [1.592, 5.062, 18.142], [3.319, 3.933, 23.693], [3.296, 3.914, 21.541], [4.978, 1.315, 20.161], [1.568, 0.097, 24.176], [5.155, 5.156, 22.012], [5.069, 5.347, 24.179], [5.068, 9.227, 25.652], [8.568, 0.098, 24.178], [6.819, 3.932, 23.695], [9.988, 2.005, 20.734], [3.226, 9.254, 21.631], [1.567, 9.228, 25.649], [8.563, 9.873, 21.747], [7.132, 7.35, 20.701], [3.319, 9.182, 23.694], [10.319, 2.683, 25.279], [1.532, 6.336, 19.884], [1.568, 5.348, 24.179], [1.568, 6.787, 25.704], [1.506, 10.421, 22.05], [9.478, 2.12, 15.33], [7.534, 6.612, 15.771], [7.667, 9.272, 15.222], [9.124, 10.094, 17.069], [10.397, 4.819, 20.051], [8.884, 5.78, 18.305], [1.012, 2.366, 18.445], [4.353, 7.019, 14.128], [6.34, 10.165, 19.766], [9.617, 4.713, 16.115], [7.052, 1.961, 16.033], [4.093, 9.151, 18.073], [3.31, 7.897, 11.364], [6.054, 0.142, 13.821], [0.443, 8.8, 17.316], [3.233, 0.04, 20.029], [1.48, 1.114, 13.893], [5.932, 2.479, 14.304], [8.646, 0.736, 19.128], [1.936, 7.783, 18.647], [5.397, 6.34, 16.105], [6.541, 3.11, 17.815], [3.79, 1.902, 14.537], [3.85, 10.003, 12.53], [10.3, 3.31, 13.604], [2.981, 3.364, 17.566], [4.925, 4.404, 17.204], [2.257, 9.715, 16.691], [3.466, 9.964, 14.733], [10.348, 7.407, 12.643]]}, "structure_after_r2SCAN": {"cell_angstrom": [10.5, 10.5, 31.0], "elements": "O O Si O O O O O O O Si O O O Si Si O O Si Si O O Si Si O O Si O Si Si O Si Si Si Si Si O Si Si O Si O Si O O O O O Si O O O O O O Si O O O O O O O Si O O Si O O O O O Hf O O Hf O O O O O Hf Hf Hf O Hf O O O O Hf O O O Hf O O Hf Hf O O O O O O O Hf O O O Hf Hf Hf O O O O O O O O Hf O O O Hf Hf Hf O Hf O Hf O O Hf O O O O Hf Hf Hf O O La O La O O O O O O O O La La O Gd O O Gd La O Gd Gd O O O Gd O O La Gd", "tags": "010111010010110100001001011111000111000000000101000011110111110111111000211212212211112222212211112211211212211121122121221121121222211211221221111111111111111111111111111111", "positions_angstrom": [[8.918, 8.432, 8.475], [0.455, 0.497, 11.384], [9.775, 1.052, 7.241], [7.858, 10.018, 10.257], [10.037, 8.451, 10.868], [5.795, 0.789, 11.291], [4.837, 8.443, 8.073], [1.021, 9.087, 13.242], [6.283, 1.078, 8.689], [0.777, 1.049, 6.654], [6.928, 7.524, 12.028], [5.702, 6.305, 5.645], [10.372, 2.864, 10.61], [4.718, 6.786, 10.037], [7.134, 6.383, 6.517], [2.079, 2.503, 14.136], [3.78, 4.45, 5.39], [2.109, 9.531, 5.529], [1.842, 8.138, 6.37], [5.511, 2.351, 8.043], [7.97, 8.077, 13.155], [2.535, 3.349, 7.343], [4.111, 5.93, 6.04], [8.864, 3.385, 10.455], [6.579, 3.515, 7.82], [9.381, 0.15, 13.735], [0.462, 1.458, 10.064], [3.854, 5.168, 12.011], [0.321, 0.06, 12.955], [8.68, 8.61, 10.034], [4.159, 5.885, 7.664], [8.142, 3.76, 7.542], [2.794, 3.078, 8.912], [8.815, 6.083, 15.436], [2.346, 4.6, 11.673], [8.91, 4.162, 13.183], [8.94, 2.442, 6.942], [2.239, 0.499, 6.227], [9.228, 8.556, 6.884], [8.087, 7.658, 6.115], [5.133, 6.892, 8.508], [8.111, 5.044, 6.517], [3.501, 2.99, 6.079], [4.367, 2.756, 9.112], [4.866, 2.257, 6.569], [7.806, 2.165, 10.615], [2.849, 6.98, 5.722], [5.108, 4.62, 14.336], [3.508, 9.333, 8.402], [3.264, 0.193, 7.508], [6.653, 6.576, 8.059], [2.259, 8.384, 7.939], [7.712, 7.412, 10.627], [1.383, 5.901, 11.917], [2.208, 3.378, 12.762], [5.288, 10.128, 12.29], [0.204, 7.961, 6.427], [2.404, 4.189, 10.082], [9.038, 5.686, 13.828], [6.239, 6.14, 12.485], [5.744, 8.638, 11.865], [9.747, 7.396, 15.686], [8.663, 4.085, 9.053], [6.973, 0.853, 10.151], [3.374, 9.571, 9.952], [8.684, 4.498, 11.616], [4.824, 5.712, 13.178], [1.897, 1.787, 9.405], [7.68, 3.33, 13.8], [9.102, 10.183, 6.632], [2.8, 1.732, 5.296], [9.939, 0.973, 8.861], [9.884, 7.774, 25.148], [2.882, 2.578, 19.769], [4.517, 2.528, 21.679], [6.383, 2.526, 25.151], [8.455, 2.658, 17.879], [1.136, 3.82, 25.523], [2.883, 1.051, 23.761], [4.623, 10.293, 21.957], [9.882, 9.026, 23.565], [2.883, 2.525, 25.149], [1.063, 1.279, 20.005], [8.154, 5.922, 20.09], [2.973, 5.402, 20.096], [6.205, 3.62, 21.45], [8.134, 1.381, 25.575], [2.883, 6.302, 23.763], [6.384, 6.301, 23.763], [8.132, 9.07, 25.523], [8.134, 5.189, 24.05], [6.284, 4.796, 19.808], [9.884, 6.304, 23.759], [1.132, 1.379, 25.573], [-0.423, 8.982, 21.312], [8.105, 4.624, 21.84], [1.288, 2.499, 21.641], [10.06, 3.543, 21.563], [2.884, 7.775, 25.15], [4.633, 1.379, 25.574], [1.123, 4.986, 21.926], [6.452, 2.175, 20.057], [9.883, 1.052, 23.762], [4.546, 1.501, 18.103], [9.592, 7.313, 20.312], [4.634, 6.629, 25.575], [4.83, 6.249, 19.997], [6.382, 9.025, 23.566], [9.882, 3.776, 23.568], [5.032, 8.775, 16.077], [6.207, 9.047, 21.332], [9.804, 4.138, 17.934], [6.385, 7.774, 25.15], [4.297, 7.967, 20.91], [4.73, 6.971, 18.231], [4.629, 3.82, 25.523], [8.13, 3.821, 25.525], [-0.139, 10.007, 19.601], [6.384, 1.052, 23.763], [1.535, 3.08, 15.559], [8.136, 6.629, 25.575], [4.633, -0.061, 24.05], [1.351, 7.795, 21.341], [1.161, 4.985, 18.119], [2.883, 3.775, 23.565], [2.878, 3.797, 21.421], [4.57, 1.224, 20.066], [1.132, -0.06, 24.048], [4.721, 5.027, 21.928], [4.633, 5.19, 24.05], [4.632, 9.069, 25.523], [8.132, -0.06, 24.05], [6.383, 3.774, 23.567], [9.579, 1.894, 20.626], [2.792, 9.14, 21.504], [1.131, 9.07, 25.521], [8.132, 9.753, 21.667], [6.709, 7.252, 20.622], [2.883, 9.024, 23.566], [9.883, 2.525, 25.151], [1.113, 6.238, 19.806], [1.132, 5.19, 24.05], [1.132, 6.629, 25.575], [1.081, 10.304, 21.949], [9.215, 2.014, 15.233], [7.275, 6.548, 15.704], [7.394, 9.201, 15.136], [8.86, 10.103, 16.944], [9.948, 4.727, 19.975], [8.41, 5.629, 18.239], [0.615, 2.261, 18.366], [4.17, 7.002, 13.946], [5.92, 10.055, 19.67], [9.33, 4.66, 16.083], [6.726, 1.862, 15.86], [3.824, 9.107, 17.974], [3.193, 7.825, 11.266], [5.844, 0.04, 13.776], [0.178, 8.718, 17.244], [2.821, -0.057, 19.938], [1.292, 1.064, 13.862], [5.704, 2.429, 14.044], [8.253, 0.633, 18.986], [1.609, 7.701, 18.649], [5.101, 6.328, 16.011], [6.155, 2.986, 17.639], [3.562, 1.867, 14.541], [3.701, 9.955, 12.442], [10.15, 3.252, 13.588], [2.622, 3.336, 17.46], [4.562, 4.367, 17.126], [2.007, 9.645, 16.614], [3.217, 9.919, 14.612], [10.24, 7.335, 12.645]]}, "run_times": ["melt and quench of 2 cells with the learned potential PET-MAD, 64 runs (174 atoms): 2,532 to 4,941 s each on 4 vCPUs (AMD EPYC, Intel Xeon).", "r²SCAN relaxation in VASP, 127 runs (174 atoms): 2,236 to 8,205 s each on 16 vCPUs (AMD EPYC, Intel Xeon).", "HSE06 single point in VASP, 4 runs (174 atoms): 1,864 to 2,504 s each on 16 vCPUs (AMD EPYC, Intel Xeon)."]}